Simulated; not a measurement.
{"defect": "a vacancy of Si", "passivant": "3 H", "place": "1.2 Å into the Si from interface 1, Si(001) under Si₃N₄", "stack": "Si₃N₄ on Si(001)", "series": ["H at one Si vacancy (at Si112, a vacancy of Si) in a stack of Si₃N₄ on Si(001), by the number of passivating atoms"], "model": "The clean cell has 253 atoms and is 11.5 × 11.5 Å in the plane. It repeats 19 Å of Si and 10 Å of amorphous Si₃N₄, with no vacuum. In the plane the Si has r²SCAN's lattice constant (a = 5.444 Å). The film is one small network of about 2.9 g/cm³, which stands in for the glass. 12% of its atoms are H, which its band edges and permittivity leave out. The channel's atoms with one, two and three bonds to N number 1, 6 and 2 at interface 1, and 2, 5 and 3 at interface 2. The cell has one twofold N atom and one fourfold N atom. The cell is one of 48 networks that were annealed by switching bonds under a model of springs, with 18 H atoms on chosen sorts of site. The learned potential PET-MAD relaxed the lowest, and r²SCAN chose among eight for a low energy, a clean gap, a small field in the channel and a usual density. The cell was aged until 47 anneals and pushes with PET-MAD proposed nothing that r²SCAN put 0.01 eV lower. r²SCAN then relaxed its atoms and its period. A real interface has many local structures, and this is only one.", "method": "Plane-wave PAW DFT in our DFT code, with waves that fade out about a cutoff of 510 eV and end at 561, the one k-point (¼, ¼, ¼) and 0.01 eV of Gaussian smearing. The meta-GGA r²SCAN and the screened hybrid HSE06 each relaxed all the atoms, at a fixed lattice. The learned potential PET-MAD, which knows no charge, relaxed 152 starts of the bare defect and 60 with the passivant, and proposed their forms. Rough neutral single points, and then the relaxed states' orbitals, suggested which charges could be stable with the Fermi level between about -1.5 and 2.7 eV on HSE06's scale below. No charge past ±4 was tried, nor past ±2 in a cell that differs from the clean one only by an O atom or an added H. r²SCAN relaxed the likeliest forms, and any that were built by rule, with the charge +4, +3, +2, +1, 0, −1, −2, −3 or −4 when bare and +3, +2, +1, 0 or −1 with the passivant. In each charge that the bare defect or the passivated one held, it also relaxed any new form among the lowest two that another learned potential found from those forms and 32 or more distortions. For the bare and the passivated defect that search had two rounds, whose starts and forms are counted together, repeats included. The second had more and other distortions, and handed up to twice as many forms to r²SCAN. The search also started again from lower forms that other searches of this cell had reached. The bare defect's new moves were then tried in the passivated cell too. After that, each cell was started from the other's stable states, with the passivant taken out or put in as ions. HSE06 relaxed the lowest of them, and further starts. Each charge's lowest state was then solved again with a free spin and a search for lower electronic states. A charge counts only if it stays at the defect, and its periodic images are removed by this study's own solution of Komsa and Pasquarello's model for layered dielectrics. The single points are only of the charges that HSE06 holds. So small a cell can't show a shallow level. A layer's band edges are calculated apart, in the same functional on a k-mesh, and lined up by the potential at its inner atoms. They are the bulk material's, and lack a thin layer's confinement, though a monolayer's are those of the lone sheet. A crystal's have r²SCAN's shift from spin–orbit coupling, which nothing else has, and a glass's lie in the tails of its bands. No energy has vibrations or temperature.", "known_errors": "Against 10 measured activation energies of H₂'s reaction with dangling bonds and of the H's loss, with zero-point terms, HSE06 was 0.35 eV off on average (16% of their size). That missed our marks, but beat predicting no change between like cases. The others' mean misses were: HISS 0.36 eV (17%), r²SCAN 0.39 eV (18%). At the Si and Ge of a channel, its barriers counted from H₂ in the gas were on average 0.33 eV too low (21%), and its energies to free an H atom 0.48 eV too high (18%). Some of the measured barriers count from H₂ dissolved in the oxide, which could move that first error by 0.1 eV (6%) either way. Those are all in Si, SiGe, SiC or SiO₂, and no other material's, passivant's or step's energy was checked. r²SCAN's anharmonic X–H stretches were on average 2.6% from 12 measured ones, some of them on free surfaces. That failed our check, as it did no better between like cases than predicting no change. Against 10 measured levels of dangling bonds at Si and SiC under SiO₂, HSE06 was 0.58 eV off on average (28% of the gap). That failed our check, as it did no better between like cases than predicting no change. On Si its +1/0 levels were on average 0.31 eV too low (28%), and its 0/−1 levels 0.13 eV too high (12%). On SiC those of a C adatom over a second-layer C, which may not be the measured centre, were 2.01 eV too high (62%). Against 46 measured levels of main-group defects in bulk crystals, placed in the middle of such stacks' channels, HSE06 gave a value for 43, and was 0.13 eV off on average (7% of the gap). That missed our marks, but beat predicting no change between like cases. Against 24 measured levels of transition metals placed likewise, HSE06 was 0.18 eV off on average (13% of the gap). That passed our check. Against 9 measured levels in insulators, which are less surely assigned, HSE06 gave a value for 7, and was 0.54 eV off on average (8% of the insulator's calculated gap), mostly too low. That missed our marks, but beat predicting no change between like cases. Against 36 measured valence offsets at insulators, HSE06 was 0.73 eV off on average (36% of their size), mostly too low. That missed our marks, but beat predicting no change between like cases. HSE06's isotropic hyperfine couplings were a median of 22% from 9 measured ones. That missed our marks, but beat predicting no change between like cases. This stack's HSE06 barrier for holes from Si into amorphous Si₃N₄, as a mean over its interfaces, is 0.43 eV (23%) under the median of 5 laboratories' measurements. This stack's HSE06 barrier for electrons from the valence edge of Si into amorphous Si₃N₄, as a mean over its interfaces, is 0.20 eV (6%) under one laboratory's measurement. At the nitride's K centre (a dangling bond on Si with three N behind it), HSE06 had the neutral's spin on that Si, as measured, at 6 of 6 sites, and the measured negative U at 2 of 6 sites (with no value at 1). The mean of its two levels was 1.22 eV too low (27% of the gap). This is no independent check. A 4×4 k-mesh moved r²SCAN's formation energies of seven defects by up to 0.03 eV (about 1%) in a stack on Si that is 12 Å wide, and a Si vacancy's by 0.18 eV (about 5%) in one of 11 Å. The search for forms had one round unless the method says two, and it can miss a lower one, above all in a glass. After one round, a harder search put some charge over 0.1 eV lower in r²SCAN in 18 of 70 random defects, by 0.55 eV on average (19% of those formation energies) and up to 1.3. After two, a third round did so in 8 of 50 others, by 0.47 eV on average (23% of those formation energies) and up to 1.0. A state with fewer than two unpaired electrons had our DFT code's light search for lower electronic states, and its standard one lowered none of 180 such states. In 139 defects, VASP's r²SCAN levels on the same structures differed by 0.02 eV on average (0.8% of the first layer's HSE06 gap). In 73 cases drawn at random, a wider search from another seed found a passivated form over 0.1 eV lower in r²SCAN for 21, by up to 3.44 eV (74% of its binding energy). In 69 cases, VASP's r²SCAN binding energy on the same structures differed by 0.03 eV on average (0.5%).", "notes": ["The lone interstitial: In HSE06's charge +1 it brings the new bonds Si55–H254 and Si65–H254. In HSE06's charge −1 it brings the new bond Si55–H254.", "At a level outside the gap of Si, one of the two charges would in time give its carrier to those bands. It stays at the defect here, since this thin cell's gap is wider or its own atoms hold it.", "Bare: In HSE06's charge +2 and +1 a neighbouring Si has moved into the vacant site and left its own, which makes another defect. So a level between such a charge and another joins two different defects.", "Bare: In HSE06's charge 0, −1 and −2 a neighbouring N has moved into the vacant site and left its own, which makes another defect. So a level between such a charge and another joins two different defects.", "Bare: In HSE06 these atoms have left their sites in the clean stack, by up to 3.8 Å: in charge +2 and +1, N219; in charge 0, −1 and −2, Si110 and N219. The energies and levels of such a charge include that rearrangement.", "Bare: In HSE06's charge 0, −1 and −2 the defect's rebonding has left Si101 short of a bond, about 5 Å away and 2.3 Å into the Si from interface 1, Si(001) under Si₃N₄. A carrier on such an atom counts as staying at the defect, but the place given and the model of the images don't follow it there. ", "With the passivant: In r²SCAN charge +1 lies 1.51 eV lower, by its relaxation alone, once the defect has moved to a site nearby, which isn't counted here.", "With the passivant: In HSE06's charge +2 a neighbouring N has moved into the vacant site and left its own, which makes another defect. So a level between such a charge and another joins two different defects.", "With the passivant: In HSE06 these atoms have left their sites in the clean stack, by up to 3.7 Å: in charge +2, Si110 and N219; in charge +1, Si110 and N225. The energies and levels of such a charge include that rearrangement.", "With the passivant: In charge +1 the atoms ended in different forms in HSE06 and r²SCAN, so part of their difference is one of structure.", "With the passivant: In charge +2 it lies 0.4 Å into the amorphous Si₃N₄ from interface 1, Si(001) under Si₃N₄.", "With the passivant: In charge +1 it lies 0.2 Å into the Si from interface 1, Si(001) under Si₃N₄."], "conventions": "Edges, levels and orbitals count from each functional's own valence edge of Si, where that layer comes nearest to the bare defect, though a lone interstitial inside that layer counts from the edge at its own place. A built-in field makes that edge vary with depth, which moves any energy that changes the charge. A binding energy is what it takes to remove the passivant, and a reaction energy is negative where passivation gives energy off. An energy at an edge or at mid-gap has the Fermi level there in Si, and each defect in its lowest held charge. Atoms keep their numbers in the clean stack, added ones follow those, and z runs across the layers. Each near atom is at its periodic image nearest the defect, so a bond may cross the cell's edge. An IAO charge is an atom's charge in our DFT code's intrinsic atomic orbitals.", "band_edges_eV": {"HSE06": {"Si": {"valence": 0.0, "conduction": 1.13}, "amorphous Si₃N₄": {"valence": -1.52, "conduction": 2.93}}, "HISS": {"Si": {"valence": 0.0, "conduction": 1.41}, "amorphous Si₃N₄": {"valence": -1.79, "conduction": 3.48}}, "TASK": {"Si": {"valence": 0.0, "conduction": 1.0}, "amorphous Si₃N₄": {"valence": -1.41, "conduction": 3.1}}, "r²SCAN": {"Si": {"valence": 0.0, "conduction": 0.76}, "amorphous Si₃N₄": {"valence": -1.17, "conduction": 2.38}}, "G₀W₀ from HSE06, in the bulk crystal, on HSE06's scale, with no like correction to the defect's levels": {"known_error": "G₀W₀'s edges aren't shown to be better than the hybrids'. It has no vertex terms or vibrations, its gap of Si is 1.41 eV, or 26% over the 1.12 measured at room temperature, and a start from r²SCAN made seven crystals' gaps 6 to 15% narrower.", "Si": {"valence": -0.55, "conduction": 0.86}}}, "binding_energy_eV": {"against 3 free H atoms": {"with both in charge +2": {"HSE06": 8.91, "HISS": 9.11}, "with both in charge +1": {"HSE06": 9.91, "HISS": 10.08}, "with both in charge 0": {"HSE06": 7.16, "HISS": 7.56, "r²SCAN": 7.22}, "with both in charge −1": {"HSE06": 7.35, "HISS": 7.64, "r²SCAN": 7.29}, "at the valence edge": {"HSE06": 7.46, "HISS": 7.74, "r²SCAN": 7.27}, "at mid-gap": {"HSE06": 7.16, "HISS": 7.56, "r²SCAN": 7.22}, "at the conduction edge": {"HSE06": 7.35, "HISS": 7.64, "r²SCAN": 7.29}}, "against 3 separate atoms of interstitial H, as found at one place 8.5 Å into the Si": {"at the valence edge, where HSE06 gives that the charge +1": {"HSE06": 2.9, "r²SCAN": 3.14}, "at mid-gap, where HSE06 gives that the charge +1": {"HSE06": 4.29, "r²SCAN": 4.23}, "at the conduction edge, where HSE06 gives that the charge −1": {"HSE06": 4.56, "r²SCAN": 4.59}}}, "reaction_energy_at_mid-gap_eV": {"exchanging atoms with H₂ molecules": {"HSE06": -0.37, "HISS": -0.77, "r²SCAN": -0.22}}, "effect on the gap of Si": {"bare, it has a deep level in the gap; with the passivant, it has a deep level in the gap": ["HSE06", "HISS", "TASK", "r²SCAN"]}, "lowest_held_charges_as_the_Fermi_level_rises_through_that_gap": {"bare": {"HSE06": ["0", "−1"], "HISS": ["0", "−1"], "TASK": ["0", "−1"], "r²SCAN": ["0", "−1"]}, "passivated": {"HSE06": ["+1", "0", "−1"], "HISS": ["+1", "0", "−1"], "TASK": ["0", "−1"], "r²SCAN": ["+1", "0", "−1"]}}, "charge_transition_levels_eV": {"bare": {"+2/+1, which are never the lowest together in HSE06": {"HSE06": -0.19, "HISS": -0.12}, "+2/0": {"HSE06": -1.32, "HISS": -1.23}, "+1/0, which are never the lowest together in HSE06": {"HSE06": -2.45, "HISS": -2.34, "TASK": -3.11}, "0/−1": {"HSE06": 1.0, "HISS": 1.2, "TASK": 0.69, "r²SCAN": 0.65}}, "passivated": {"+2/+1": {"HSE06": -1.18, "HISS": -1.09, "TASK": -1.44, "r²SCAN": -1.38}, "+1/0": {"HSE06": 0.3, "HISS": 0.18, "TASK": -0.36, "r²SCAN": 0.05}, "0/−1": {"HSE06": 0.81, "HISS": 1.11, "TASK": 0.65, "r²SCAN": 0.58}}}, "agreement_of_the_functionals": {"spread_of_the_binding_energy_at_mid-gap": "0.40 eV, or 6% of HSE06's binding energy", "all_give_the_reaction_with_the_elements_one_sign": true}, "bare_at_mid-gap_in_HSE06": [{"charge": "0", "net_spin_moment_mu_B": 0, "atoms": [{"atom": "N225", "bonds_angstrom": {"Si103": 1.679, "Si104": 1.826, "Si110": 1.867}, "bond_angles_degrees": [100.2, 120.7, 134.8], "iao_charge": -1.01, "iao_charge_in_the_clean_stack": -1.06}, {"atom": "N219", "bonds_angstrom": {"Si103": 1.646, "Si186": 1.752, "Si184": 1.795}, "bond_angles_degrees": [87.2, 126.7, 142.7], "iao_charge": -1.07, "iao_charge_in_the_clean_stack": -1.04}, {"atom": "Si103", "bonds_angstrom": {"N219": 1.646, "N225": 1.679, "Si109": 2.373}, "bond_angles_degrees": [111.1, 119.5, 128.6], "iao_charge": 1.02, "iao_charge_in_the_clean_stack": -0.07}, {"atom": "Si104", "bonds_angstrom": {"N225": 1.826, "Si97": 2.332, "Si94": 2.345, "Si113": 2.532}, "bond_angles_degrees": [101.9, 102.7, 102.9, 106.3, 115.6, 128.1], "iao_charge": 0.34, "iao_charge_in_the_clean_stack": -0.13}, {"atom": "Si91", "bonds_angstrom": {"Si82": 2.353, "Si110": 2.359, "Si88": 2.391, "Si101": 2.417}, "bond_angles_degrees": [98.6, 104.2, 105.7, 109.7, 115.5, 120.6], "iao_charge": 0.01, "iao_charge_in_the_clean_stack": 0.0}, {"atom": "Si93", "bonds_angstrom": {"Si85": 2.322, "Si100": 2.329, "Si90": 2.341, "Si110": 2.346}, "bond_angles_degrees": [106.1, 106.3, 107.0, 108.3, 113.4, 115.3], "iao_charge": -0.04, "iao_charge_in_the_clean_stack": -0.01}, {"atom": "Si101", "bonds_angstrom": {"Si92": 2.322, "Si116": 2.386, "Si91": 2.417}, "bond_angles_degrees": [88.2, 102.0, 108.7], "iao_charge": -0.29, "iao_charge_in_the_clean_stack": -0.08}, {"atom": "Si110", "bonds_angstrom": {"N225": 1.867, "Si93": 2.346, "Si91": 2.359, "Si117": 2.541}, "bond_angles_degrees": [93.8, 101.4, 112.0, 113.8, 115.7, 118.2], "iao_charge": 0.38, "iao_charge_in_the_clean_stack": 0.8}], "distances_across_the_defect_angstrom": {"N219–Si103": 1.65, "N225–Si103": 1.68, "N225–Si104": 1.83, "N225–N219": 2.74, "Si103–Si104": 3.05, "N219–Si104": 4.21}, "new_bonds_angstrom": {"Si91–Si110": 2.36, "Si93–Si110": 2.35, "Si102–N201": 1.78, "Si103–Si109": 2.37, "Si103–N219": 1.65, "Si103–N225": 1.68, "Si104–N225": 1.83, "Si110–Si117": 2.54, "Si184–N219": 1.79}, "broken_bonds_angstrom": {"Si91–Si103": 4.83, "Si93–Si103": 3.73, "Si101–Si110": 4.04, "Si102–Si110": 5.27, "Si103–Si117": 3.47, "Si109–N219": 3.64, "Si110–N201": 5.33, "Si184–N225": 3.8}, "largest_move_of_a_host_atom_angstrom": {"within 5 Å": 3.7, "beyond": 0.98}, "localised_orbitals": [{"eV": 1.38, "spin": "both", "filling": 0.0, "share_on_the_near_atoms": 0.45, "largest_shares": {"Si103": 0.19, "Si109": 0.04, "N219": 0.04, "Si100": 0.04}}], "included_correction_for_periodic_images_eV": 0.0}], "passivated_in_HSE06": [{"charge": "+2", "net_spin_moment_mu_B": 1, "atoms": [{"atom": "H254", "bonds_angstrom": {"N219": 1.036}, "iao_charge": 0.27}, {"atom": "H255", "bonds_angstrom": {"N228": 1.018}, "iao_charge": 0.33}, {"atom": "H256", "bonds_angstrom": {"N238": 1.027}, "iao_charge": 0.3}, {"atom": "N225", "bonds_angstrom": {"Si103": 1.727, "Si110": 1.823, "Si104": 1.824}, "bond_angles_degrees": [106.0, 118.9, 131.5], "iao_charge": -1.01, "iao_charge_in_the_clean_stack": -1.06}, {"atom": "N219", "bonds_angstrom": {"H254": 1.036, "Si184": 1.794, "Si186": 1.838, "Si103": 1.852}, "bond_angles_degrees": [85.8, 100.6, 113.4, 115.6, 119.9, 122.5], "iao_charge": -0.9, "iao_charge_in_the_clean_stack": -1.04}, {"atom": "Si103", "bonds_angstrom": {"N225": 1.727, "N219": 1.852, "Si109": 2.404}, "bond_angles_degrees": [95.1, 111.0, 115.1], "iao_charge": 0.65, "iao_charge_in_the_clean_stack": -0.07}, {"atom": "Si104", "bonds_angstrom": {"N225": 1.824, "Si97": 2.33, "Si94": 2.345, "Si113": 2.495}, "bond_angles_degrees": [103.0, 103.1, 103.2, 108.3, 115.3, 124.5], "iao_charge": 0.34, "iao_charge_in_the_clean_stack": -0.13}, {"atom": "Si91", "bonds_angstrom": {"Si110": 2.354, "Si82": 2.357, "Si88": 2.419, "Si101": 2.47}, "bond_angles_degrees": [100.1, 104.3, 106.5, 113.5, 113.8, 117.0], "iao_charge": -0.01, "iao_charge_in_the_clean_stack": 0.0}], "distances_across_the_defect_angstrom": {"N225–Si103": 1.73, "N225–Si104": 1.82, "N219–Si103": 1.85, "N225–N219": 2.64, "Si103–Si104": 2.84, "N219–Si104": 4.21}, "new_bonds_angstrom": {"Si91–Si110": 2.35, "Si93–Si110": 2.34, "Si101–Si121": 2.39, "Si102–N201": 1.8, "Si103–Si109": 2.4, "Si103–N219": 1.85, "Si103–N225": 1.73, "Si104–N225": 1.82, "Si110–Si117": 2.62, "Si184–N219": 1.79, "N219–H254": 1.04, "N228–H255": 1.02, "N238–H256": 1.03}, "broken_bonds_angstrom": {"Si91–Si103": 5.04, "Si93–Si103": 4.17, "Si101–Si110": 4.11, "Si102–Si110": 5.25, "Si103–Si117": 4.13, "Si109–N219": 3.6, "Si110–N201": 5.24, "Si121–N228": 2.81, "Si184–N225": 3.72}, "largest_move_of_a_host_atom_angstrom": {"within 5 Å": 3.67, "beyond": 0.5}, "hirshfeld_spins": {"Si103": 0.51, "Si109": 0.1}, "hyperfine_couplings_MHz": [{"atom": "Si103", "isotope": "Si-29", "isotropic": -419.8, "principal_values": [-546.8, -360.3, -352.3]}, {"atom": "Si109", "isotope": "Si-29", "isotropic": -68.5, "principal_values": [-100.9, -53.6, -50.8]}, {"atom": "Si100", "isotope": "Si-29", "isotropic": -26.9, "principal_values": [-39.1, -21.5, -20.1]}, {"atom": "H254", "isotope": "H-1", "isotropic": 18.4, "principal_values": [15.0, 18.2, 21.8]}], "localised_orbitals": [{"eV": 0.47, "spin": "down", "filling": 0.0, "share_on_the_near_atoms": 0.56, "largest_shares": {"Si103": 0.38, "Si109": 0.1}}], "included_correction_for_periodic_images_eV": 0.36}, {"charge": "+1", "net_spin_moment_mu_B": 0, "atoms": [{"atom": "H254", "bonds_angstrom": {"N219": 1.012}, "iao_charge": 0.3}, {"atom": "H255", "bonds_angstrom": {"N225": 1.03}, "iao_charge": 0.26}, {"atom": "H256", "bonds_angstrom": {"N229": 1.026}, "iao_charge": 0.33}, {"atom": "N225", "bonds_angstrom": {"H255": 1.03, "Si101": 1.851, "Si110": 1.864, "Si121": 2.039}, "bond_angles_degrees": [100.4, 101.1, 102.8, 103.9, 119.0, 125.4], "iao_charge": -0.86, "iao_charge_in_the_clean_stack": -1.06}, {"atom": "N219", "bonds_angstrom": {"H254": 1.012, "Si186": 1.732, "Si109": 1.794}, "bond_angles_degrees": [112.8, 117.9, 128.1], "iao_charge": -0.98, "iao_charge_in_the_clean_stack": -1.04}, {"atom": "Si103", "bonds_angstrom": {"Si93": 2.331, "Si110": 2.334, "Si91": 2.35, "Si117": 2.365}, "bond_angles_degrees": [91.7, 101.8, 107.0, 112.3, 122.6, 122.8], "iao_charge": -0.02, "iao_charge_in_the_clean_stack": -0.07}, {"atom": "Si104", "bonds_angstrom": {"Si94": 2.358, "Si97": 2.401, "Si113": 2.409, "Si110": 2.473}, "bond_angles_degrees": [92.6, 102.5, 107.4, 109.1, 117.0, 126.6], "iao_charge": -0.12, "iao_charge_in_the_clean_stack": -0.13}, {"atom": "Si101", "bonds_angstrom": {"N225": 1.851, "Si116": 2.301, "Si91": 2.325, "Si92": 2.463}, "bond_angles_degrees": [93.2, 103.6, 107.8, 109.5, 109.8, 128.8], "iao_charge": 0.39, "iao_charge_in_the_clean_stack": -0.08}], "distances_across_the_defect_angstrom": {"N225–Si103": 3.31, "N225–Si104": 3.51, "N219–Si103": 3.63, "N219–Si104": 3.77, "Si103–Si104": 3.95, "N225–N219": 4.73}, "new_bonds_angstrom": {"Si101–N225": 1.85, "Si102–N201": 1.77, "Si103–Si110": 2.33, "Si104–Si110": 2.47, "Si110–Si184": 2.36, "Si121–N225": 2.04, "N219–H254": 1.01, "N225–H255": 1.03, "N229–H256": 1.03}, "broken_bonds_angstrom": {"Si101–Si110": 3.3, "Si102–Si110": 4.13, "Si110–N201": 3.9, "Si184–N225": 2.83}, "largest_move_of_a_host_atom_angstrom": {"within 5 Å": 2.21, "beyond": 0.9}, "included_correction_for_periodic_images_eV": 0.07}, {"charge": "0", "net_spin_moment_mu_B": 1, "atoms": [{"atom": "H254", "bonds_angstrom": {"N225": 1.018}, "iao_charge": 0.27}, {"atom": "H255", "bonds_angstrom": {"N219": 1.012}, "iao_charge": 0.3}, {"atom": "H256", "bonds_angstrom": {"Si104": 1.488}, "iao_charge": -0.12}, {"atom": "N225", "bonds_angstrom": {"H254": 1.018, "Si184": 1.751, "Si110": 1.759}, "bond_angles_degrees": [109.1, 113.1, 123.6], "iao_charge": -1.01, "iao_charge_in_the_clean_stack": -1.06}, {"atom": "N219", "bonds_angstrom": {"H255": 1.012, "Si186": 1.763, "Si109": 1.782}, "bond_angles_degrees": [112.1, 115.3, 132.3], "iao_charge": -0.99, "iao_charge_in_the_clean_stack": -1.04}, {"atom": "Si103", "bonds_angstrom": {"Si93": 2.314, "Si91": 2.344, "Si117": 2.348}, "bond_angles_degrees": [103.8, 110.4, 123.8], "iao_charge": -0.06, "iao_charge_in_the_clean_stack": -0.07}, {"atom": "Si104", "bonds_angstrom": {"H256": 1.488, "Si97": 2.32, "Si94": 2.348, "Si113": 2.366}, "bond_angles_degrees": [99.4, 107.3, 109.9, 111.4, 112.6, 115.5], "iao_charge": 0.04, "iao_charge_in_the_clean_stack": -0.13}], "distances_across_the_defect_angstrom": {"N225–N219": 3.47, "N219–Si103": 3.51, "N225–Si103": 3.51, "N225–Si104": 3.52, "N219–Si104": 4.02, "Si103–Si104": 4.18}, "new_bonds_angstrom": {"Si104–H256": 1.49, "N219–H255": 1.01, "N225–H254": 1.02}, "largest_move_of_a_host_atom_angstrom": {"within 5 Å": 0.27, "beyond": 0.07}, "hirshfeld_spins": {"Si103": 0.49}, "hyperfine_couplings_MHz": [{"atom": "Si103", "isotope": "Si-29", "isotropic": -220.2, "principal_values": [-353.0, -154.6, -152.8]}, {"atom": "Si88", "isotope": "Si-29", "isotropic": -28.1, "principal_values": [-37.8, -23.7, -22.8]}, {"atom": "Si104", "isotope": "Si-29", "isotropic": -27.7, "principal_values": [-32.0, -26.3, -24.8]}, {"atom": "Si108", "isotope": "Si-29", "isotropic": -16.9, "principal_values": [-26.1, -12.5, -12.2]}], "localised_orbitals": [{"eV": 0.01, "spin": "up", "filling": 1.0, "share_on_the_near_atoms": 0.45, "largest_shares": {"Si103": 0.24, "Si88": 0.04, "Si91": 0.04, "Si108": 0.04}}, {"eV": 1.33, "spin": "down", "filling": 0.0, "share_on_the_near_atoms": 0.54, "largest_shares": {"Si103": 0.3, "H254": 0.05}}], "included_correction_for_periodic_images_eV": 0.0, "near_atoms_angstrom": {"H256": [0.65, 0.08, -0.78], "H254": [-0.4, -1.04, 0.1], "H255": [-0.04, 0.94, 0.71], "N225": [-0.1, -1.75, 0.77], "N219": [-0.59, 1.67, 1.15], "Si104": [1.97, 0.01, -1.47], "Si103": [-2.22, -0.04, -1.45], "Si184": [-0.93, -1.64, 2.31], "Si186": [-1.41, 1.21, 2.64], "Si110": [0.15, -3.27, -0.09], "Si109": [-0.42, 3.23, 0.31], "N229": [-0.56, -0.22, 3.3], "N238": [-2.61, -1.86, 2.03], "Si97": [1.87, 1.98, -2.68], "Si113": [3.86, -0.09, -0.05], "Si93": [-1.99, 1.81, -2.83], "Si91": [-2.02, -2.01, -2.7], "Si94": [1.89, -1.83, -2.92], "Si105": [1.79, 3.59, -0.88], "Si117": [-4.07, 0.48, -0.12], "N228": [-0.53, -3.03, 3.11], "Si101": [-1.92, -3.86, -1.22], "N239": [-1.71, 2.76, 3.25], "N201": [0.55, -4.43, 1.12], "N211": [-0.92, 4.41, 1.52]}}, {"charge": "−1", "net_spin_moment_mu_B": 0, "atoms": [{"atom": "H254", "bonds_angstrom": {"N225": 1.024}, "iao_charge": 0.27}, {"atom": "H255", "bonds_angstrom": {"N219": 1.018}, "iao_charge": 0.29}, {"atom": "H256", "bonds_angstrom": {"Si103": 1.474}, "iao_charge": -0.09}, {"atom": "N225", "bonds_angstrom": {"H254": 1.024, "Si184": 1.728, "Si110": 1.747}, "bond_angles_degrees": [112.3, 123.0, 123.5], "iao_charge": -1.02, "iao_charge_in_the_clean_stack": -1.06}, {"atom": "N219", "bonds_angstrom": {"H255": 1.018, "Si186": 1.752, "Si109": 1.777}, "bond_angles_degrees": [109.7, 117.3, 133.1], "iao_charge": -0.99, "iao_charge_in_the_clean_stack": -1.04}, {"atom": "Si103", "bonds_angstrom": {"H256": 1.474, "Si93": 2.325, "Si91": 2.342, "Si117": 2.351}, "bond_angles_degrees": [102.2, 102.4, 103.9, 110.3, 114.1, 122.3], "iao_charge": 0.11, "iao_charge_in_the_clean_stack": -0.07}, {"atom": "Si104", "bonds_angstrom": {"Si97": 2.323, "Si113": 2.345, "Si94": 2.362}, "bond_angles_degrees": [100.7, 104.6, 107.2], "iao_charge": -0.41, "iao_charge_in_the_clean_stack": -0.13}], "distances_across_the_defect_angstrom": {"N225–Si104": 3.25, "N225–N219": 3.52, "N219–Si103": 3.55, "N225–Si103": 3.65, "N219–Si104": 3.72, "Si103–Si104": 3.96}, "new_bonds_angstrom": {"Si103–H256": 1.47, "N219–H255": 1.02, "N225–H254": 1.02}, "largest_move_of_a_host_atom_angstrom": {"within 5 Å": 0.3, "beyond": 0.07}, "localised_orbitals": [{"eV": 0.53, "spin": "both", "filling": 1.0, "share_on_the_near_atoms": 0.63, "largest_shares": {"Si104": 0.28, "Si113": 0.07, "Si108": 0.06, "H254": 0.06}}], "included_correction_for_periodic_images_eV": 0.07}], "hydrogen's_vibrations_in_r²SCAN": {"charge": "0", "stretches_with_only_that_bond's_atoms_moving_per_cm": [{"bond": "N219–H255", "length_angstrom": 1.014, "with_H": {"harmonic": 3503, "anharmonic_fundamental": 3342}, "with_D": {"harmonic": 2559, "anharmonic_fundamental": 2474}}, {"bond": "Si104–H256", "length_angstrom": 1.488, "with_H": {"harmonic": 2174, "anharmonic_fundamental": 2094}, "with_D": {"harmonic": 1564, "anharmonic_fundamental": 1523}}], "harmonic_modes_of_its_H_with_all_other_atoms_held_per_cm": [459, 487, 548, 704, 1098, 1159, 2146, 3253, 3391], "their_zero_point_energy_eV": {"H": 0.821, "D": 0.581}}, "higher_forms_with_the_passivant": {"charge +2": {"r²SCAN": [{"eV_higher": 0.88, "net_spin_moment_mu_B": 1, "new_bonds_angstrom": {"Si101–N225": 1.87, "Si102–N201": 1.79, "Si103–Si110": 2.28, "Si103–N219": 1.88, "Si104–Si110": 2.45, "Si110–Si184": 2.33, "Si121–N225": 1.97, "N225–H254": 1.04, "N228–H256": 1.02, "N229–H255": 1.03}, "broken_bonds_angstrom": {"Si91–Si103": 3.4, "Si101–Si110": 3.31, "Si102–Si110": 4.08, "Si110–N201": 3.79, "Si184–N225": 2.86}}, {"eV_higher": 1.22, "net_spin_moment_mu_B": 1, "new_bonds_angstrom": {"Si101–N225": 1.79, "Si102–N201": 1.79, "Si103–Si110": 2.32, "Si103–N219": 1.87, "Si104–Si110": 2.48, "Si110–Si184": 2.31, "Si121–N225": 1.75, "N228–H255": 1.02, "N229–H254": 1.03, "N238–H256": 1.03}, "broken_bonds_angstrom": {"Si91–Si103": 3.35, "Si101–Si110": 3.13, "Si102–Si110": 3.88, "Si110–N201": 3.57, "Si121–N228": 2.73, "Si184–N225": 2.77}}]}, "charge +1": {"HSE06": [{"eV_higher": 0.04, "net_spin_moment_mu_B": 0, "new_bonds_angstrom": {"Si104–H256": 1.5, "N219–H255": 1.01, "N225–H254": 1.01}}], "r²SCAN": [{"eV_higher": 0.12, "net_spin_moment_mu_B": 0, "new_bonds_angstrom": {"Si103–H256": 1.5, "N219–H255": 1.01, "N225–H254": 1.02}}, {"eV_higher": 0.41, "net_spin_moment_mu_B": 0, "new_bonds_angstrom": {"Si91–Si110": 2.36, "Si93–Si110": 2.33, "Si101–Si121": 2.39, "Si102–N201": 1.79, "Si103–Si109": 2.45, "Si103–N219": 1.89, "Si103–N225": 1.93, "Si104–N225": 1.94, "Si110–Si117": 2.55, "Si184–N219": 1.82, "N219–H255": 1.03, "N225–H254": 1.03, "N228–H256": 1.02}, "broken_bonds_angstrom": {"Si91–Si103": 5.25, "Si93–Si103": 4.47, "Si101–Si110": 4.12, "Si102–Si110": 5.38, "Si103–Si117": 4.4, "Si109–N219": 3.47, "Si110–N201": 5.34, "Si121–N228": 2.83, "Si184–N225": 3.67}}, {"eV_higher": 0.67, "net_spin_moment_mu_B": 0, "new_bonds_angstrom": {"Si103–H256": 1.48, "Si104–N225": 1.81, "N219–H255": 1.01, "N225–H254": 1.01}, "broken_bonds_angstrom": {"Si184–N225": 3.71}}, {"eV_higher": 1.7, "net_spin_moment_mu_B": 0, "new_bonds_angstrom": {"Si101–N225": 1.8, "Si102–N201": 1.79, "Si103–Si110": 2.33, "Si104–Si110": 2.47, "Si110–Si184": 2.29, "Si121–N225": 1.75, "N228–H255": 1.02, "N229–H254": 1.02, "N238–H256": 1.03}, "broken_bonds_angstrom": {"Si101–Si110": 3.23, "Si102–Si110": 3.99, "Si110–N201": 3.67, "Si121–N228": 2.73, "Si184–N225": 2.79}}]}, "charge 0": {"r²SCAN": [{"eV_higher": 0.05, "net_spin_moment_mu_B": 1, "new_bonds_angstrom": {"Si104–H256": 1.49, "N219–H255": 1.02, "N225–H254": 1.01}}]}, "charge −1": {"r²SCAN": [{"eV_higher": 0.2, "net_spin_moment_mu_B": 0, "new_bonds_angstrom": {"Si104–H256": 1.48, "N219–H255": 1.02, "N225–H254": 1.04}}, {"eV_higher": 0.41, "net_spin_moment_mu_B": 0, "new_bonds_angstrom": {"Si103–H256": 1.46, "Si104–H254": 1.47, "N219–H255": 1.02}}, {"eV_higher": 0.45, "net_spin_moment_mu_B": 0, "new_bonds_angstrom": {"Si103–H256": 1.46, "Si104–H255": 1.48, "N225–H254": 1.01}}]}}, "charges_tried_and_not_held_with_the_passivant": {"HSE06": {"+3": "a hole lay in the stack's own filled states, wholly or in part"}, "r²SCAN": {"+3": "a hole lay in the stack's own filled states, wholly or in part"}}, "run_times": ["r²SCAN relaxation in our DFT code, 72 runs (252 to 254 atoms): 48 to 2,341 s each on 16 vCPUs (AMD EPYC, AMD EPYC 9755, Intel Xeon, Intel Xeon 6975P-C).", "search of the defect's forms with the learned potential PET-MAD, 6 runs (252 to 255 atoms): 370 to 1,492 s each on 16 vCPUs (AMD EPYC, Intel Xeon).", "r²SCAN single point with a search for lower states in our DFT code, 8 runs (252 to 254 atoms): 81 to 566 s each on 16 vCPUs (AMD EPYC, AMD EPYC 9755, Intel Xeon).", "r²SCAN rough single points on the proposed forms in our DFT code, 17 runs (252 to 255 atoms): 19 to 262 s each on 16 vCPUs (AMD EPYC, Intel Xeon, Intel Xeon Platinum 8488C).", "relaxations with a learned potential, and not DFT, 20 runs (252 to 255 atoms): 4 to 16 s each on one shared H100.", "r²SCAN relaxation in our DFT code, 76 runs (252 to 255 atoms): 9 to 46 s each on one H100.", "r²SCAN single point with a search for lower states in our DFT code, 13 runs (252 to 255 atoms): 10 to 20 s each on one H100.", "HSE06 relaxation in our DFT code, 2 runs (252 to 253 atoms): 280 to 325 s each on 16 vCPUs (AMD EPYC).", "HSE06 single point with a search for lower states in our DFT code, 3 runs (252 to 253 atoms): 389 to 718 s each on 32 vCPUs (AMD EPYC, Intel Xeon).", "HSE06 relaxation in our DFT code, 21 runs (252 to 255 atoms): 12 to 44 s each on one H100.", "HSE06 single point with a search for lower states in our DFT code, 11 runs (252 to 255 atoms): 28 to 43 s each on one H100.", "HISS single point with a search for lower states in our DFT code, 7 runs (252 to 255 atoms): 43 to 121 s each on one H100.", "HISS single point with a search for lower states in our DFT code, 3 runs (252 to 253 atoms): 376 to 839 s each on 32 vCPUs (AMD EPYC, Intel Xeon).", "TASK single point with a search for lower states in our DFT code, 7 runs (252 to 255 atoms): 11 to 34 s each on one H100.", "TASK single point with a search for lower states in our DFT code, 3 runs (252 to 253 atoms): 80 to 210 s each on 16 vCPUs (AMD EPYC, Intel Xeon).", "r²SCAN displacements of hydrogen in our DFT code (255 atoms): 2,593 s on 16 vCPUs (AMD EPYC 9755).", "HSE06 relaxation in our DFT code (254 atoms): 26 s on one H200.", "HSE06 single point with a search for lower states in our DFT code, 2 runs (254 atoms): 33 s each on one H200."]}